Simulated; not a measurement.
{"formula": "Ca2PtH4", "space_group": "Pmmn", "property": "band gap", "method": {"name": "HSE06, without phonons or spin–orbit coupling, but for the values that name the coupling", "program": "dft", "known_error": "In our tests on nine compounds of Pd, Pt or Ir without moments, none an oxide, fluoride or chloride, HSE06 missed the measured gap by 0.3 eV on average, either way."}, "notes": ["HSE06's band edges were sought on its k-mesh, at points where the ground state's bands lie at or near their edges, and where its own levels pointed to a narrower gap. So a place that symmetry doesn't fix is usually taken from those bands, and is only rough.", "The change that spin–orbit coupling makes to the gap is from HSE06 made self-consistent with it.", "Coordinates of k are in the reciprocal axes of the conventional cell."], "values": {"band_gap_eV": 1.54, "gap_type": "indirect", "valence_top_at": "zone-boundary point k = (0.5, 0, 0)", "conduction_bottom_at": "near k = (0.36, 0, 0.5)", "least_direct_gap_eV": 1.78, "least_direct_gap_at": "near k = (0.36, 0, 0.5)", "band_gap_with_spin_orbit_eV": 1.56, "least_direct_gap_with_spin_orbit_eV": 1.77}, "structure": {"origin_choice": 2, "cell": {"a": 5.157, "b": 7.053, "c": 5.201}, "sites": [["Ca", "4e", 0.25, 0.5008, 0.2491], ["Pt", "2a", 0.25, 0.25, 0.7584], ["H", "4e", 0.25, 0.0174, 0.719], ["H", "4f", 0.4991, 0.25, 0.9919]], "relaxed_in": "r²SCAN", "starting_structure": "a calculated one from the Alexandria database"}, "ground_state": {"method": "r²SCAN", "program": "dft", "energy_above_hull_meV_per_atom": 16, "band_gap_eV": 1.16, "band_gap_with_spin_orbit_eV": 1.18, "magnetic_order": "none"}, "run_times": {"this_property": ["HSE06 single point with band energies, 2 runs (14 atoms): 17 s (90 k-points, bands at 7 k-points) and 18 s (24 k-points, bands at 2 k-points) on 16 vCPUs.", "HSE06+SOC single point with band energies (14 atoms, 24 k-points, bands at 2 k-points): 37 s on 16 vCPUs (AMD EPYC).", "Together these used 19 vCPU-minutes."]}}